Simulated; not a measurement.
{"formula": "La10Bi8O27", "space_group": "P1", "property": "electric field gradients and quadrupole couplings", "method": {"name": "r²SCAN", "program": "dft", "known_error": "In our tests on 74 crystals, 83 quadrupole couplings of various elements lay typically 10% from the measured ones, and within 25% four times in five, though small ones can be far off."}, "notes": ["The gradients are for atoms at rest. Vzz is the tensor's principal value of largest size. A coupling is the size of eQVzz/h, for the isotope's tabulated quadrupole moment Q (Stone, IAEA, INDC(NDS)-0833, 2021, and for Bi arXiv:2503.19488). A site's number counts its element's sites in the structure's order. The gradients are calculated with harder PAW data than usual, which can change the gradients at elements other than Bi by about a tenth.", "Spin–orbit coupling is left out, which can move the gradients at and beside Bi. In our tests it moved some heavy elements' by next to nothing, and Bi's in Bi₂Se₃ by over half.", "The remaining notes are on the crystal's structure and ground state.", "The gap in r²SCAN is typically 20 to 30% too narrow, by our tests.", "With spin–orbit coupling a gap in r²SCAN is usually too narrow, so it needn't be nearer the real one than the gap without."], "caution": "Some of these results are doubtful; see the notes after them.", "structure": {"cell": {"a": 8.222, "b": 10.399, "c": 10.429, "alpha": 70.92, "beta": 78.59, "gamma": 78.57}, "sites": [["La", "1a", 0, 0, 0], ["La", "1a", 0.0014, 0.6818, 0.3094], ["La", "1a", 0.1707, 0.6763, 0.6381], ["La", "1a", 0.1753, 0.3406, 0.9488], ["La", "1a", 0.3389, 0.6752, 0.9698], ["La", "1a", 0.497, 0.7013, 0.3037], ["La", "1a", 0.5022, 0.0086, 0.9674], ["La", "1a", 0.6756, 0.6463, 0.6429], ["La", "1a", 0.6785, 0.3342, 0.9497], ["La", "1a", 0.8353, 0.6769, 0.9687], ["Bi", "1a", 0.0075, 0.3419, 0.6424], ["Bi", "1a", 0.1725, 0.0029, 0.3022], ["Bi", "1a", 0.3326, 0.3637, 0.2845], ["Bi", "1a", 0.3371, 0.9797, 0.6652], ["Bi", "1a", 0.4979, 0.3438, 0.6406], ["Bi", "1a", 0.6719, 0.0012, 0.3021], ["Bi", "1a", 0.8397, 0.3643, 0.2864], ["Bi", "1a", 0.8373, 0.9808, 0.6658], ["O", "1a", 0.0431, 0.7497, 0.075], ["O", "1a", 0.0712, 0.3894, 0.3207], ["O", "1a", 0.1142, 0.9199, 0.6191], ["O", "1a", 0.1307, 0.5862, 0.8797], ["O", "1a", 0.2032, 0.7845, 0.38], ["O", "1a", 0.2105, 0.0909, 0.081], ["O", "1a", 0.2249, 0.3947, 0.698], ["O", "1a", 0.2651, 0.9378, 0.8766], ["O", "1a", 0.3168, 0.5698, 0.2473], ["O", "1a", 0.3748, 0.3883, 0.0794], ["O", "1a", 0.41, 0.7677, 0.7074], ["O", "1a", 0.4487, 0.9499, 0.2537], ["O", "1a", 0.4641, 0.5655, 0.5521], ["O", "1a", 0.4678, 0.2662, 0.8583], ["O", "1a", 0.5419, 0.7694, 0.0549], ["O", "1a", 0.5602, 0.0284, 0.7241], ["O", "1a", 0.6341, 0.57, 0.893], ["O", "1a", 0.6997, 0.0894, 0.085], ["O", "1a", 0.7083, 0.7828, 0.3913], ["O", "1a", 0.7279, 0.3929, 0.6945], ["O", "1a", 0.7726, 0.5709, 0.2477], ["O", "1a", 0.8247, 0.9386, 0.8773], ["O", "1a", 0.8486, 0.7691, 0.7063], ["O", "1a", 0.8874, 0.385, 0.0819], ["O", "1a", 0.9471, 0.9462, 0.2503], ["O", "1a", 0.9696, 0.2532, 0.8624], ["O", "1a", 0.9745, 0.5599, 0.5581]], "relaxed_in": "r²SCAN", "starting_structure": "a calculated one from the Materials Project"}, "values": {"sites": {"La1": {"Vzz_1e21_V_per_m2": 7.99, "asymmetry": 0.18, "isotope": "139La", "quadrupole_coupling_size_MHz": 39.8, "highest_NQR_line_MHz": 8.5}, "La2": {"Vzz_1e21_V_per_m2": -14.2, "asymmetry": 0.51, "isotope": "139La", "quadrupole_coupling_size_MHz": 70.9, "highest_NQR_line_MHz": 14.8}, "La3": {"Vzz_1e21_V_per_m2": 8.72, "asymmetry": 0.38, "isotope": "139La", "quadrupole_coupling_size_MHz": 43.4, "highest_NQR_line_MHz": 9.16}, "La4": {"Vzz_1e21_V_per_m2": 8.36, "asymmetry": 0.39, "isotope": "139La", "quadrupole_coupling_size_MHz": 41.6, "highest_NQR_line_MHz": 8.78}, "La5": {"Vzz_1e21_V_per_m2": -10.7, "asymmetry": 0.21, "isotope": "139La", "quadrupole_coupling_size_MHz": 53.5, "highest_NQR_line_MHz": 11.4}, "La6": {"Vzz_1e21_V_per_m2": 6.1, "asymmetry": 0.16, "isotope": "139La", "quadrupole_coupling_size_MHz": 30.4, "highest_NQR_line_MHz": 6.5}, "La7": {"Vzz_1e21_V_per_m2": 8.9, "asymmetry": 0.69, "isotope": "139La", "quadrupole_coupling_size_MHz": 44.3, "highest_NQR_line_MHz": 9.02}, "La8": {"Vzz_1e21_V_per_m2": 9.22, "asymmetry": 0.08, "isotope": "139La", "quadrupole_coupling_size_MHz": 45.9, "highest_NQR_line_MHz": 9.83}, "La9": {"Vzz_1e21_V_per_m2": 13.9, "asymmetry": 0.78, "isotope": "139La", "quadrupole_coupling_size_MHz": 69.3, "highest_NQR_line_MHz": 13.9}, "La10": {"Vzz_1e21_V_per_m2": -11.5, "asymmetry": 0.28, "isotope": "139La", "quadrupole_coupling_size_MHz": 57.1, "highest_NQR_line_MHz": 12.1}, "Bi1": {"Vzz_1e21_V_per_m2": -41.2, "asymmetry": 0.51, "Vzz_axis": "at 48° to its shortest bond (to O)", "isotope": "209Bi", "quadrupole_coupling_size_MHz": 420, "highest_NQR_line_MHz": 68.5}, "Bi2": {"Vzz_1e21_V_per_m2": -41.8, "asymmetry": 0.56, "Vzz_axis": "at 44° to its shortest bond (to O)", "isotope": "209Bi", "quadrupole_coupling_size_MHz": 426, "highest_NQR_line_MHz": 69.2}, "Bi3": {"Vzz_1e21_V_per_m2": -65.0, "asymmetry": 0.54, "Vzz_axis": "at 47° to its shortest bond (to O)", "isotope": "209Bi", "quadrupole_coupling_size_MHz": 663, "highest_NQR_line_MHz": 108}, "Bi4": {"Vzz_1e21_V_per_m2": -53.9, "asymmetry": 0.49, "Vzz_axis": "at 43° to its shortest bond (to O)", "isotope": "209Bi", "quadrupole_coupling_size_MHz": 550, "highest_NQR_line_MHz": 90.0}, "Bi5": {"Vzz_1e21_V_per_m2": -41.9, "asymmetry": 0.55, "Vzz_axis": "at 44° to its shortest bond (to O)", "isotope": "209Bi", "quadrupole_coupling_size_MHz": 428, "highest_NQR_line_MHz": 69.5}, "Bi6": {"Vzz_1e21_V_per_m2": -42.1, "asymmetry": 0.55, "Vzz_axis": "at 59° to its shortest bond (to O)", "isotope": "209Bi", "quadrupole_coupling_size_MHz": 429, "highest_NQR_line_MHz": 69.8}, "Bi7": {"Vzz_1e21_V_per_m2": -63.9, "asymmetry": 0.53, "Vzz_axis": "at 47° to its shortest bond (to O)", "isotope": "209Bi", "quadrupole_coupling_size_MHz": 652, "highest_NQR_line_MHz": 106}, "Bi8": {"Vzz_1e21_V_per_m2": -54.5, "asymmetry": 0.45, "Vzz_axis": "at 42° to its shortest bond (to O)", "isotope": "209Bi", "quadrupole_coupling_size_MHz": 556, "highest_NQR_line_MHz": 91.2}, "O1": {"Vzz_1e21_V_per_m2": -2.18, "asymmetry": 0.78, "isotope": "17O", "quadrupole_coupling_size_MHz": 1.35, "highest_NQR_line_MHz": 0.37}, "O2": {"Vzz_1e21_V_per_m2": 10.7, "asymmetry": 0.49, "isotope": "17O", "quadrupole_coupling_size_MHz": 6.64, "highest_NQR_line_MHz": 1.91}, "O3": {"Vzz_1e21_V_per_m2": -4.49, "asymmetry": 0.24, "isotope": "17O", "quadrupole_coupling_size_MHz": 2.78, "highest_NQR_line_MHz": 0.824}, "O4": {"Vzz_1e21_V_per_m2": 1.75, "asymmetry": 0.35, "isotope": "17O", "quadrupole_coupling_size_MHz": 1.09, "highest_NQR_line_MHz": 0.318}, "O5": {"Vzz_1e21_V_per_m2": 7.07, "asymmetry": 0.26, "isotope": "17O", "quadrupole_coupling_size_MHz": 4.38, "highest_NQR_line_MHz": 1.3}, "O6": {"Vzz_1e21_V_per_m2": 5.89, "asymmetry": 0.46, "isotope": "17O", "quadrupole_coupling_size_MHz": 3.64, "highest_NQR_line_MHz": 1.05}, "O7": {"Vzz_1e21_V_per_m2": 6.6, "asymmetry": 0.98, "isotope": "17O", "quadrupole_coupling_size_MHz": 4.09, "highest_NQR_line_MHz": 1.08}, "O8": {"Vzz_1e21_V_per_m2": 7.71, "asymmetry": 0.22, "isotope": "17O", "quadrupole_coupling_size_MHz": 4.77, "highest_NQR_line_MHz": 1.42}, "O9": {"Vzz_1e21_V_per_m2": 7.73, "asymmetry": 0.12, "isotope": "17O", "quadrupole_coupling_size_MHz": 4.78, "highest_NQR_line_MHz": 1.43}, "O10": {"Vzz_1e21_V_per_m2": 7.66, "asymmetry": 0.26, "isotope": "17O", "quadrupole_coupling_size_MHz": 4.74, "highest_NQR_line_MHz": 1.4}, "O11": {"Vzz_1e21_V_per_m2": 7.76, "asymmetry": 0.21, "isotope": "17O", "quadrupole_coupling_size_MHz": 4.8, "highest_NQR_line_MHz": 1.43}, "O12": {"Vzz_1e21_V_per_m2": 7.25, "asymmetry": 0.85, "isotope": "17O", "quadrupole_coupling_size_MHz": 4.49, "highest_NQR_line_MHz": 1.22}, "O13": {"Vzz_1e21_V_per_m2": 5.77, "asymmetry": 0.45, "isotope": "17O", "quadrupole_coupling_size_MHz": 3.57, "highest_NQR_line_MHz": 1.03}, "O14": {"Vzz_1e21_V_per_m2": 6.85, "asymmetry": 0.23, "isotope": "17O", "quadrupole_coupling_size_MHz": 4.24, "highest_NQR_line_MHz": 1.26}, "O15": {"Vzz_1e21_V_per_m2": 1.63, "asymmetry": 0.99, "isotope": "17O", "quadrupole_coupling_size_MHz": 1.01, "highest_NQR_line_MHz": 0.267}, "O16": {"Vzz_1e21_V_per_m2": -4.46, "asymmetry": 0.24, "isotope": "17O", "quadrupole_coupling_size_MHz": 2.76, "highest_NQR_line_MHz": 0.819}, "O17": {"Vzz_1e21_V_per_m2": -2.09, "asymmetry": 0.7, "isotope": "17O", "quadrupole_coupling_size_MHz": 1.29, "highest_NQR_line_MHz": 0.359}, "O18": {"Vzz_1e21_V_per_m2": 6.83, "asymmetry": 0.4, "isotope": "17O", "quadrupole_coupling_size_MHz": 4.23, "highest_NQR_line_MHz": 1.23}, "O19": {"Vzz_1e21_V_per_m2": 6.82, "asymmetry": 0.42, "isotope": "17O", "quadrupole_coupling_size_MHz": 4.22, "highest_NQR_line_MHz": 1.23}, "O20": {"Vzz_1e21_V_per_m2": 6.41, "asymmetry": 0.83, "isotope": "17O", "quadrupole_coupling_size_MHz": 3.97, "highest_NQR_line_MHz": 1.08}, "O21": {"Vzz_1e21_V_per_m2": 7.72, "asymmetry": 0.1, "isotope": "17O", "quadrupole_coupling_size_MHz": 4.78, "highest_NQR_line_MHz": 1.43}, "O22": {"Vzz_1e21_V_per_m2": 7.66, "asymmetry": 0.23, "isotope": "17O", "quadrupole_coupling_size_MHz": 4.74, "highest_NQR_line_MHz": 1.41}, "O23": {"Vzz_1e21_V_per_m2": 7.67, "asymmetry": 0.22, "isotope": "17O", "quadrupole_coupling_size_MHz": 4.75, "highest_NQR_line_MHz": 1.41}, "O24": {"Vzz_1e21_V_per_m2": 7.57, "asymmetry": 0.21, "isotope": "17O", "quadrupole_coupling_size_MHz": 4.69, "highest_NQR_line_MHz": 1.39}, "O25": {"Vzz_1e21_V_per_m2": 6.62, "asymmetry": 0.89, "isotope": "17O", "quadrupole_coupling_size_MHz": 4.1, "highest_NQR_line_MHz": 1.1}, "O26": {"Vzz_1e21_V_per_m2": 5.75, "asymmetry": 0.46, "isotope": "17O", "quadrupole_coupling_size_MHz": 3.56, "highest_NQR_line_MHz": 1.03}, "O27": {"Vzz_1e21_V_per_m2": 6.93, "asymmetry": 0.28, "isotope": "17O", "quadrupole_coupling_size_MHz": 4.29, "highest_NQR_line_MHz": 1.27}}}, "ground_state": {"method": "r²SCAN", "program": "dft", "energy_above_hull_meV_per_atom": 3, "magnetic_order": "none"}, "notes_on_the_results": {"notes": ["By Löwdin's projections, Bi3's p orbital along the axis of Vzz holds 0.84 electrons, and the two across it 0.57 each on average; Bi7's p orbital along the axis of Vzz holds 0.84 electrons, and the two across it 0.57 each on average; Bi8's p orbital along the axis of Vzz holds 0.79 electrons, and the two across it 0.56 each on average. These counts move charge from anions to cations, so they compare only between sites with like neighbours, and to about 0.03 electron. In our tests such counts followed large changes of a gradient, but not always those of about 10%.", "Where the asymmetry is near 1, Vzz's sign and axis say little.", "The remaining notes are on the crystal's structure and ground state.", "The ground state's band edges weren't searched for again with spin–orbit coupling, so its gap with that may be too wide."]}, "run_times": {"this_property": ["r²SCAN single point with electric field gradients (45 atoms, 60 k-points, 800 eV cutoff): 3.9 min on 16 vCPUs (AMD EPYC).", "r²SCAN single point (45 atoms, 60 k-points): 1.9 min on 16 vCPUs (AMD EPYC).", "Together these used 92 vCPU-minutes."]}}